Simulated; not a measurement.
{"property": "formation energy and charge levels of a defect in a 2D semiconductor or insulator", "host": "monolayer h-BN (honeycomb)", "formula": "BN", "defect": "the atoms of O₂ on a site of N", "symbol": "O₂_N", "series": ["Groups on a site of N, in monolayer h-BN, with what is put in changing", "Monolayers with O₂ on the site of an anion, with the host changing"], "method": "Plane-wave PAW DFT in our DFT code, on a free-standing monolayer that repeats only in its plane, with no symmetry and no vibrations. r²SCAN+rVV10 made 74 rough relaxations in a cell of 50 sites at one k-point, from different sites, remade bonds, random moves and net spins, and from the lowest neutral shapes among 120 relaxations in the learned potential PET-MAD and in another. r²SCAN+rVV10 relaxed the lowest few at each charge in the main cell of 162 sites at Γ, and HSE06, which has no dispersion here, relaxed the lowest few of those, and each charge's shape at the next. r²SCAN+rVV10 also tried HSE06's lowest. rev-vdW-DF2 relaxed only r²SCAN+rVV10's lowest, or failing that HSE06's. Each of these three functionals has its own lattice, which is held. Forces were brought under 0.025 eV/Å. The charges from −2 to +2 were tried. The screened hybrid is a single point on HSE06's structure. It is r²SCAN with a share of exact exchange that follows the sheet's calculated screening, from 18% at short range to 100% at long range. Spin–orbit coupling is only in the values that name it, which are single points with any moment along the normal. Each listed charge's lowest state in the main cell was tested by our DFT code's search for lower electronic states. A charged cell is corrected to a lone defect by our own form of the dielectric-slab correction (after Komsa and others, Phys. Rev. X 4, 031044), with r²SCAN+rVV10's static polarisabilities and the far atoms' potentials.", "lab_check_and_known_error": "This kind missed its lab check for levels, sites and ionisation energies, and passed it for the type of doping. The levels were measured by tunnelling in Mo and W dichalcogenides on substrates, while these sheets are free, and are themselves uncertain by 0.1 to 0.35 eV. With spin–orbit shifts added, HSE06's one-electron levels missed 21 measured depths by 0.30 eV on average (14% of the gap, against a mark of 10%), mostly by being shallower, and ordered 87% of clearly different pairs rightly. Its charge transition levels missed 12 by 0.29 eV (15%), the screened hybrid's by 0.27 (14%), and both ordered only 55% rightly. HSE06 had the measured type of doping in 24 of 26 cases, and the site, shape or spin in 10 of 14, some of them measured on thicker crystals, and two hosts' ionisation energies missed by 3% on average. Before doubtful measurements were set aside those were 25 of 29, 10 of 15 and, for three hosts, 6%. No formation energy was checked against a measurement. In r²SCAN+rVV10, and mostly in Mo and W dichalcogenides, a cell about twice as large moved formation energies and levels by 0.02 eV on average (under 1% of the mean energy or gap), though a shallow carrier's can move by 0.2. In that functional VASP repeated 49 formation energies to 0.02 eV on average (0.7% of their mean size), and 99 levels to under 0.01 eV (0.3% of the gap). In 59 cases from across this kind, a search with three times the starts found an HSE06 state that was over 0.1 eV lower (4% of a typical gap) at 10 of 195 charges, by up to 0.85 eV, though at none in a Mo or W dichalcogenide.", "definitions": "A defect counts as named while its guests stay near their sites and no other atom leaves its own by most of a bond. Other defects of the same atoms, such as swaps, weren't searched in full. Charge transition levels are thermodynamic, between the lowest shapes and spins found at each charge, and include the weakly screened energy of charging a sheet in vacuum. Of the band gaps, only the screened hybrid's and G₀W₀'s have that energy too, so a level just beyond another method's edge (a negative depth) can be inside a free sheet's gap. The screened hybrid's depths can be a few tenths of an eV too large, as its gap is mostly wider than G₀W₀'s and lacks spin–orbit coupling. A substrate or a dielectric would narrow the gap, and make donors and acceptors shallower. A carrier spreads over the cell if its mean weight on the outer half of the atoms is over 60% of that on all. A charge that is only such a carrier isn't counted, and a method that doesn't hold a charge has no value for its levels. A defect that is positive at mid-gap acts as a donor, and one that is negative as an acceptor, while a neutral one may still be a deep trap. There two charges are given where a level lies within 0.1 eV, and a neutral defect's spread carrier counts as given up. The screening length is 2π times the in-plane polarisability. One-electron levels are Kohn–Sham eigenvalues above that method's valence band, aligned by the far atoms with no charge correction. They're among the ten bands on either side of the last filled one, less those that spread over the cell. Without spin or spin–orbit coupling each holds two electrons. HSE06's solid reservoirs have r²SCAN+rVV10's cells, which are scaled to its own minimum unless they hold layers, chains or molecules. In a limit that is rich in one of the host's elements, the monolayer sets the other's, and no further compound is considered. A method in which the monolayer is unstable against its elements has no such limits. Heights count from the bent sheet, and nearest atoms are in Å from the defect's middle, with z along the normal. Moments are Hirshfeld's. A small v is a vacancy.", "notes": ["The bottom of this sheet's conduction band is a weakly bound state near the vacuum level, so depths from it are less sure.", "At the charge +2, r²SCAN+rVV10 didn't hold a further hole at the defect.", "At the charge -2, r²SCAN+rVV10 didn't hold a further electron at the defect."], "host_values": {"lattice_constants_Å": {"HSE06": [2.495], "r²SCAN+rVV10": [2.499], "rev-vdW-DF2": [2.509]}, "bonds_in_HSE06_Å": {"B–N": [1.44]}, "band_gap_eV": {"HSE06": 5.67, "screened hybrid": 7.72, "r²SCAN+rVV10": 5.21, "rev-vdW-DF2": 4.36, "r²SCAN+rVV10 with spin–orbit coupling": 5.21, "G₀W₀ from r²SCAN, on HSE06's structure": 7.34}, "valence_band_from_the_vacuum_eV": {"HSE06": -6.57, "screened hybrid": -7.85, "r²SCAN+rVV10": -6.04, "rev-vdW-DF2": -5.97, "r²SCAN+rVV10 with spin–orbit coupling": -6.04}, "static_screening_length_in_r²SCAN+rVV10_Å": 8.6, "formation_energy_eV_per_formula_unit": {"HSE06": -2.67, "r²SCAN+rVV10": -2.69, "rev-vdW-DF2": -2.55}}, "formation_energy_when_neutral_eV": {"from O₂ gas and N₂ gas": {"HSE06": -1.22, "r²SCAN+rVV10": -1.45, "rev-vdW-DF2": -1.37}, "on the two limits": "They are lower bounds, since a guest's own compounds with the host's elements may form first, which can raise them by several eV.", "B-rich, with O from O₂ gas": {"HSE06": -3.89, "r²SCAN+rVV10": -4.14, "rev-vdW-DF2": -3.92}, "N-rich, with O from O₂ gas": {"HSE06": -1.22, "r²SCAN+rVV10": -1.45, "rev-vdW-DF2": -1.37}}, "charge_with_the_Fermi_level_at_mid_gap": {"HSE06": "-1", "screened hybrid": "-1", "r²SCAN+rVV10": "-1", "rev-vdW-DF2": "-1"}, "charges_stable_within_the_gap": {"HSE06": [1, 0, -1], "screened hybrid": [1, 0, -1]}, "charge_transition_levels": [{"transition": "(+1/0)", "from_the_vacuum_eV": {"HSE06": -6.19, "screened hybrid": -6.42, "r²SCAN+rVV10": -6.29, "rev-vdW-DF2": -6.25, "r²SCAN+rVV10 with spin–orbit coupling": -6.29}, "above_the_valence_band_eV": {"HSE06": 0.38, "screened hybrid": 1.43, "r²SCAN+rVV10": -0.25, "rev-vdW-DF2": -0.27, "r²SCAN+rVV10 with spin–orbit coupling": -0.25}, "below_the_conduction_band_eV": {"HSE06": 5.29, "screened hybrid": 6.29, "r²SCAN+rVV10": 5.46, "rev-vdW-DF2": 4.64, "r²SCAN+rVV10 with spin–orbit coupling": 5.46}}, {"transition": "(0/-1)", "from_the_vacuum_eV": {"HSE06": -4.2, "screened hybrid": -4.19, "r²SCAN+rVV10": -4.22, "rev-vdW-DF2": -4.49, "r²SCAN+rVV10 with spin–orbit coupling": -4.22}, "above_the_valence_band_eV": {"HSE06": 2.37, "screened hybrid": 3.66, "r²SCAN+rVV10": 1.82, "rev-vdW-DF2": 1.48, "r²SCAN+rVV10 with spin–orbit coupling": 1.82}, "below_the_conduction_band_eV": {"HSE06": 3.3, "screened hybrid": 4.06, "r²SCAN+rVV10": 3.38, "rev-vdW-DF2": 2.88, "r²SCAN+rVV10 with spin–orbit coupling": 3.38}}], "agreement_of_the_methods": "HSE06, r²SCAN+rVV10 and rev-vdW-DF2 agree on the sign of the formation energy from the elements, and span 0.23 eV, or 16% of the largest. HSE06, screened hybrid, r²SCAN+rVV10 and rev-vdW-DF2 agree on its charge at mid-gap. From the vacuum, the 4 functionals' (+1/0) levels span 0.23 eV, or 4% of HSE06's gap. From the vacuum, the 4 functionals' (0/-1) levels span 0.30 eV, or 5% of HSE06's gap.", "states": [{"charge": 1, "method": "HSE06", "net_spin_μB": 0, "structure": "One O lies on a site of N, with 3 B at 1.47 (×2) and 1.53 Å. One O lies 1.43 Å from the sheet's middle plane, bridging two atoms, with 1 B at 1.42 Å and 1 N at 1.49 Å. The sheet bends by 0.3 Å across the cell.", "Bader_charges_e": ["O -1.64", "O -0.86"], "one_electron_levels_in_the_gap_eV": {"HSE06": ["4.09: empty, 44% on B, 29% on N, 26% on O", "5.34: empty, 70% on B, 23% on N, 7% on O", "5.49: empty, 74% on B, 22% on N", "5.59: empty, 48% on B, 43% on N, 9% on O"], "r²SCAN+rVV10 with spin–orbit coupling": ["2.87 (×2): empty", "4.55 (×2): empty", "4.75 (×2): empty", "5.03 (×2): empty", "5.07 (×2): empty", "5.15 (×2): empty", "5.20 (×2): empty"]}, "charge_correction_eV": 0.87, "nearest_atoms": ["O -0.96 -0.13 0.22", "O 0.96 0.13 1.73", "B 0.31 0.64 0.58", "B -0.93 -1.60 0.18", "B -2.22 0.62 0.13", "N 1.61 -0.16 0.42", "B 1.59 -1.63 0.22", "N -3.41 -0.13 0.08", "N -2.16 -2.27 0.12", "B 2.89 0.62 0.28", "N -2.17 2.03 0.11", "N 0.32 -2.27 0.17", "N 0.31 2.05 0.24", "B -3.43 -1.57 0.09", "B -0.92 2.77 0.12"], "next_states_found": [{"higher_by_eV": {"HSE06": 0.97}, "net_spin_μB": 2, "structure": "One O lies 0.08 Å along the normal and 0.05 Å sideways from a site of N, with 3 B at 1.44 (×2) and 1.67 Å. One O lies 1.81 Å from the sheet's middle plane, in line with a site of B along the normal, with 1 B at 1.40 Å. The sheet bends by 0.3 Å across the cell."}]}, {"charge": 0, "method": "HSE06", "net_spin_μB": 1, "structure": "One O lies 0.10 Å along the normal and 0.07 Å sideways from a site of N, with 3 B at 1.42 (×2) and 1.80 Å. One O lies 1.85 Å along the normal and 1.31 Å sideways from a site of N, with 1 B at 1.39 Å. The sheet bends by 0.4 Å across the cell.", "largest_moments_μB": ["O 0.84"], "Bader_charges_e": ["O -1.61", "O -0.90"], "one_electron_levels_in_the_gap_eV": {"HSE06": ["2.73: down, empty, 80% on O, 11% on N, 9% on B"], "r²SCAN+rVV10 with spin–orbit coupling": ["0.05: filled", "1.55: empty"]}, "nearest_atoms": ["O -0.60 -0.34 0.16", "O 0.60 0.34 2.24", "B 0.82 0.48 0.88", "B -1.81 0.40 0.14", "B -0.56 -1.76 0.14", "N 1.98 -0.31 0.40", "N 0.72 1.88 0.40", "N -3.04 -0.31 0.06", "N -1.80 -2.47 0.06", "N -1.77 1.83 0.19", "N 0.69 -2.44 0.19", "B -3.05 -1.75 0.04", "B -0.52 2.57 0.25", "B 1.96 -1.73 0.25"], "next_states_found": [{"higher_by_eV": {"HSE06": 1.04}, "net_spin_μB": 1, "structure": "One O lies 1.09 Å along the normal and 0.46 Å sideways from a site of N, with 2 B at 1.41 and 1.53 Å. From it, that site's other neighbours are 1 B at 2.57 Å. One O lies 0.99 Å along the normal and 0.27 Å sideways from a site of N, with 2 B at 1.39 and 1.47 Å. The sheet bends by 0.5 Å across the cell."}]}, {"charge": -1, "method": "HSE06", "net_spin_μB": 0, "structure": "One O lies 1.05 Å along the normal and 0.32 Å sideways from a site of N, with 2 B at 1.37 and 1.53 Å. From it, that site's other neighbours are 1 B at 2.40 Å. One O lies 1.05 Å along the normal and 0.32 Å sideways from a site of N, with 2 B at 1.37 and 1.53 Å. The sheet bends by 0.5 Å across the cell.", "Bader_charges_e": ["O -1.62", "O -1.62"], "one_electron_levels_in_the_gap_eV": {"HSE06": ["0.17: filled, 56% on N, 31% on O, 13% on B", "0.50 (×2): filled, 55% on N, 33% on O, 12% on B", "0.72: filled, 64% on N, 24% on O, 13% on B"], "r²SCAN+rVV10 with spin–orbit coupling": ["0.32 (×2): filled", "0.56 (×2): filled", "0.64 (×2): filled", "0.87 (×2): filled"]}, "charge_correction_eV": 0.94, "nearest_atoms": ["O -0.28 -0.05 -1.09", "O 0.28 -0.05 1.09", "B 0.00 -1.09 0.00", "B -1.27 0.74 -0.57", "B 1.27 0.74 0.57", "N 2.53 0.10 0.23", "N -2.53 0.10 -0.23", "N 1.24 -1.99 -0.16", "N -1.25 -1.99 0.16", "N 1.22 2.21 0.36", "N -1.22 2.21 -0.37", "B 2.50 -1.32 -0.01", "B -2.50 -1.32 0.01", "B 0.00 2.90 0.00"]}], "lowest_neutral_shapes_of_the_search": [{"method": "r²SCAN+rVV10, roughly, in the small cell", "above_the_lowest_eV": 0.0, "net_spin_μB": 1, "structure": "One O lies 0.13 Å along the normal and 0.08 Å sideways from a site of N, with 2 B at 1.42 Å. From it, that site's other neighbours are 1 B at 1.82 Å. One O lies 1.83 Å along the normal and 1.33 Å sideways from a site of N, with 1 B at 1.38 Å. The sheet bends by 0.3 Å across the cell."}, {"method": "r²SCAN+rVV10, roughly, in the small cell", "above_the_lowest_eV": 0.73, "net_spin_μB": 1, "structure": "One O lies 0.94 Å along the normal and 0.25 Å sideways from a site of N, with 2 B at 1.44 and 1.59 Å. From it, that site's other neighbours are 1 B at 2.25 Å. One O lies 0.94 Å along the normal and 0.25 Å sideways from a site of N, with 2 B at 1.44 and 1.60 Å. The sheet bends by 0.3 Å across the cell."}, {"method": "r²SCAN+rVV10, roughly, in the small cell", "above_the_lowest_eV": 0.89, "net_spin_μB": 1, "structure": "One O lies 1.26 Å along the normal and 0.62 Å sideways from a site of N, with 2 B at 1.50 and 1.59 Å. From it, that site's other neighbours are 1 B at 2.70 Å. One O lies 0.71 Å along the normal and 0.08 Å sideways from a site of N, with 3 B at 1.42, 1.61 and 1.67 Å. The sheet bends by 0.3 Å across the cell."}], "run_times": ["r²SCAN+rVV10 single point in our DFT code (50 atoms): 9 s on 4 vCPUs (AMD EPYC).", "r²SCAN+rVV10 rough relaxations of the search, up to eight in turn, in our DFT code, 16 runs (51 atoms): 41 to 3,388 s each on 4 vCPUs (AMD EPYC, Intel Xeon).", "relaxations with a learned potential, and not DFT (51 atoms): 15 s on one shared H100.", "relaxations with the learned potential PET-MAD, and not DFT (51 atoms): 163 s on 16 vCPUs (AMD EPYC).", "r²SCAN+rVV10 single point in our DFT code, 5 runs (162 to 163 atoms): 28 to 86 s each on 16 vCPUs (AMD EPYC).", "r²SCAN+rVV10 relaxation in our DFT code, 7 runs (163 atoms): 142 to 629 s each on 16 vCPUs (AMD EPYC, Intel Xeon).", "HSE06 single point in our DFT code (162 atoms): 16 s on one H200.", "HSE06 relaxation in our DFT code, 4 runs (163 atoms): 16 to 40 s each on one H200.", "HSE06 relaxation in our DFT code, 3 runs (163 atoms): 15 to 25 s each on one H100.", "HSE06 search for a lower electronic state in our DFT code, 2 runs (163 atoms): 33 to 34 s each on one H100.", "r²SCAN+rVV10 search for a lower electronic state in our DFT code, 3 runs (163 atoms): 93 to 169 s each on 16 vCPUs (AMD EPYC).", "screened hybrid single point in our DFT code (162 atoms): 33 s on one H200.", "screened hybrid single point with a search for a lower electronic state in our DFT code, 3 runs (163 atoms): 35 to 94 s each on one H200.", "rev-vdW-DF2 single point in our DFT code (162 atoms): 27 s on 16 vCPUs (AMD EPYC).", "rev-vdW-DF2 relaxation with a search for a lower electronic state in our DFT code, 3 runs (163 atoms): 153 to 193 s each on 16 vCPUs (AMD EPYC, Intel Xeon).", "r²SCAN+rVV10 spin–orbit single point in our DFT code (162 atoms): 14 s on one H200.", "r²SCAN+rVV10 spin–orbit single point with a search for a lower electronic state in our DFT code, 2 runs (163 atoms): 16 to 24 s each on one H200.", "HSE06 search for a lower electronic state in our DFT code (163 atoms): 30 s on one H200.", "r²SCAN+rVV10 spin–orbit single point with a search for a lower electronic state in our DFT code (163 atoms): 27 s on one H100."]}